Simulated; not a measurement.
{"formula": "ZnMnGa4Se8", "space_group": "C2", "property": "piezoelectric response", "method": {"name": "r²SCAN+rVV10, from the Berry phases and stresses of strained cells, the Born charges and the vibrations at Γ, at 0 K, with those charges from Berry phases, and with the electronic permittivity in PBEsol+U (U = 3.9 eV on Mn), in its magnetic order and averaged over that order's domains", "program": "dft", "known_error": "In our tests of r²SCAN on three crystals like wurtzite, d₃₃ was 2 to 20% from the measured one, and a soft crystal's coefficients, or those whose electrons' and atoms' parts largely cancel, can be much further off; none of those tests was on a magnet."}, "notes": ["The coefficients are the independent ones of one structural domain, in Voigt's notation, with x along a and y in the plane of a and b. e is for a held strain, and d for a free crystal. Both change sign in the inverted crystal.", "The remaining notes are on the crystal's structure and ground state.", "Without a U, the gap in r²SCAN+rVV10 of a compound with moments on an open d shell can be several times too narrow.", "r²SCAN+rVV10 can choose the wrong magnetic order, or give one to a crystal that really has none."], "caution": "Some of these results are doubtful; see the notes after them.", "values": {"largest_longitudinal_e_C_per_m2": 0.1, "largest_longitudinal_d_pC_per_N": 1.4, "largest_shear_d_pC_per_N": 3.3, "size_of_hydrostatic_d_pC_per_N": 0.0, "largest_longitudinal_g_mV_m_per_N": 15.0, "largest_thickness_coupling_k2_percent": 0.1, "largest_shear_thickness_coupling_k2_percent": 0.3, "largest_clamped_film_e31f_C_per_m2": 0.11, "largest_harvesting_figure_GPa": 0.12, "e_C_per_m2": {"e14": 0.02, "e16": 0.07, "e21": 0.11, "e22": 0.0, "e23": -0.11, "e25": 0.0, "e34": -0.07, "e36": 0.02}, "d_pC_per_N": {"d14": 0.6, "d16": 1.9, "d21": 1.7, "d22": 0.0, "d23": -1.7, "d25": -0.2, "d34": -1.9, "d36": 0.7}, "elastic_constants_GPa": {"C11": 79.8, "C12": 36.5, "C13": 14.4, "C22": 68.3, "C23": 36.6, "C33": 79.8, "C44": 36.2, "C55": 16.5, "C66": 36.4, "C15": 1.2, "C25": 0.1, "C35": -1.2, "C46": 0.0}}, "structure": {"cell": {"a": 7.892, "b": 10.853, "c": 7.894, "beta": 90.03}, "sites": [["Zn", "2a", 0, 0, 0], ["Mn", "2b", 0, 0.4986, 0.5], ["Ga", "2a", 0, 0.4984, 0], ["Ga", "2b", 0, 0.0002, 0.5], ["Ga", "4c", 0.2497, 0.2494, 0.7533], ["Se", "4c", 0.0103, 0.8673, 0.7467], ["Se", "4c", 0.0125, 0.3633, 0.2413], ["Se", "4c", 0.2425, 0.1354, 0.4904], ["Se", "4c", 0.2455, 0.6313, 0.9871]], "relaxed_in": "r²SCAN+rVV10", "starting_structure": "a calculated one from the Alexandria database"}, "ground_state": {"method": "r²SCAN+rVV10", "program": "dft", "energy_above_hull_meV_per_atom": 1, "magnetic_order": "antiferromagnetic"}, "notes_on_the_results": {"notes": ["Those differ slightly, which adds to the error of any difference between the runs, and can by itself fail a check.", "Perturbation theory here doesn't take r²SCAN with spin, so the electronic permittivity, on which k² and g rest in part, is PBEsol+U's. HSE06 gave no electronic permittivity. The response to a field didn't converge with the k-points of our usual mesh, and no finer one was run. So PBEsol stood in for HSE06, with a U of 3.9 eV on Mn. In our tests PBEsol+U's value was 8 to 34% above HSE06's in seven magnets, and 81% in one with a narrow gap, so it doesn't compare well with another crystal's in HSE06.", "The longitudinal e is largest in size along (x, y, z) = (0.81, 0.58, 0.07), at +0.10 C/m². Of that, −0.64 comes from the electrons with the atoms held, and +0.74 from the atoms' shifts.", "A plate's most nearly longitudinal thickness vibration has a coupling k² of up to 0.1%, with the plate's normal along (x, y, z) = (0.83, 0.56, 0.09). Along it, the static permittivity with the cell held is 10.5, and the stiffness against stretching is 91 GPa. A shear thickness vibration's k² is up to 0.3%, with the normal along (x, y, z) = (0.47, 0.69, 0.55). Its motion is along (x, y, z) = (0.75, 0.03, −0.66), with an e of 0.09 C/m² in size and a stiffness at zero field of 34.4 GPa. The static permittivity along that normal is 10.6.", "In a film that its substrate holds in the plane, the transverse coefficient e₃₁,f, which is the charge on its faces for a stretch in the plane, is up to 0.11 C/m² in size, with the film's normal along b. With that normal, e₃₁,f is −0.11 C/m² for a stretch along (x, y, z) = (−0.01, 0.00, 1.00), against +0.11 for one across that. Of the −0.11, +0.58 comes from the electrons with the atoms held, and −0.69 from the atoms' shifts, to which the vibration at 226 cm⁻¹ (53% Se and 46% Ga, by kinetic energy) gives −0.41. The harvesting figure e₃₁,f²/ε is up to 0.12 GPa, with the normal along b, where the film's relative permittivity is 11.0.", "In size, the largest longitudinal d is 1.4 pC/N, along (x, y, z) = (0.81, 0.58, 0.06). The largest voltage coefficient g of a plate with electrodes on its faces, which is d over the free crystal's permittivity, both along its normal, is 15.0 mV m/N, along (x, y, z) = (0.82, 0.57, 0.06). The largest shear coefficient of any cut is 3.3 pC/N in size, with the field along b, and the shear in the plane normal to the field. The hydrostatic coefficient, which is the polarisation that an equal pressure on all sides gives, is 0.0 pC/N in size. For a field along the polar axis, in whichever sense gives the larger result, the least of the three principal strain coefficients is −1.7 pC/N.", "The electrons' and the atoms' parts largely cancel, so e and the figures that follow from it are rough.", "For comparison, the crystal was relaxed again and calculated wholly in PBEsol, with a U of 3.9 eV on Mn, without dispersion forces. Its volume there is 0.3% smaller. Its gap on the k-mesh is then 1.52 eV. That gives a largest longitudinal e of 0.10 C/m² and d of 1.6 pC/N. That relaxation, and any run in PBEsol with phonons or Berry phases, count in this record's times, but not in its values."]}, "run_times": {"this_property": ["r²SCAN+rVV10 finite-difference Γ-point phonons with their ground state (28 atoms, 24 k-points, spin-polarised): 37 min on 16 vCPUs (AMD EPYC).", "r²SCAN+rVV10 single point with Berry-phase polarisation, 98 runs (28 atoms, spin-polarised): from 55 s (45 k-points) to 4.0 min (80 k-points) on 16 vCPUs, summing to 2.2 h.", "HSE06 single point (28 atoms, 12 k-points, spin-polarised): 1.9 min on 16 vCPUs (AMD EPYC).", "HSE06 DFPT permittivity and Born charges with their ground state (28 atoms, 12 k-points, spin-polarised): 78 min on 32 vCPUs (AMD EPYC).", "PBEsol+U single point, 3 runs (28 atoms, spin-polarised): from 17 s (16 k-points) to 63 s (72 k-points) on 16 vCPUs, summing to 1.9 min.", "PBEsol+U single point with band energies, 5 runs (28 atoms, 72 k-points, spin-polarised): from 61 s (bands at 7 k-points) to 2.5 min (bands at 30 k-points) on 16 vCPUs, summing to 9.3 min.", "PBEsol+U DFPT permittivity and Born charges with their ground state (28 atoms, 12 k-points, spin-polarised): 6.9 min on 16 vCPUs (AMD EPYC).", "PBEsol+U DFPT permittivity and Born charges with their ground state (28 atoms, 24 k-points, 72-point k-mesh for the density and further k-points of its own for the field's response, spin-polarised): 9.6 min on 32 vCPUs (Intel Xeon).", "PBEsol+U relaxation (28 atoms, 16 k-points, spin-polarised, 5 steps): 23 s on 16 vCPUs (AMD EPYC).", "PBEsol+U DFPT Γ-point phonons, permittivity and Born charges with their ground state (28 atoms, 24 k-points, 72-point k-mesh for the density and further k-points of its own for the field's response, spin-polarised): 7.9 min on 32 vCPUs (Intel Xeon).", "PBEsol+U single point with Berry-phase polarisation, 13 runs (28 atoms, 80 k-points, spin-polarised): 46 s to 2.7 min each on 16 vCPUs, summing to 14 min.", "Together these used 105 vCPU-hours."]}}